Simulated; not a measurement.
{"formula": "FeSbF4", "space_group": "C2/m", "property": "band gap", "method": {"name": "HSE06, without phonons or spin–orbit coupling, but for the values that name the coupling", "program": "dft", "known_error": "In our tests on 44 magnetic insulators of 3d metals, HSE06 missed the measured gap, mostly an edge of absorption, by 0.7 eV on average, and was usually too wide."}, "notes": ["HSE06's band edges were sought on its k-mesh, at points where the ground state's bands lie at or near their edges, and where its own levels pointed to a narrower gap. So a place that symmetry doesn't fix is usually taken from those bands, and is only rough.", "HSE06 can hold up moments and open a false gap in a compound that is really a metal, as many with one d electron or a mixed valence are.", "That is with the moments along c, and is only an estimate, since a magnet's band edges may be other states in the two methods.", "Coordinates of k are in the reciprocal axes of the conventional cell.", "The remaining notes are on the crystal's structure and ground state.", "r²SCAN+U can choose the wrong magnetic order, or give one to a crystal that really has none."], "caution": "The crystal's structure or ground state is in some doubt; see the notes after the results.", "structure": {"cell": {"a": 14.043, "b": 4.568, "c": 7.25, "beta": 118.93}, "sites": [["Fe", "4i", 0.1068, 0, 0.2314], ["Sb", "4i", 0.2135, 0, 0.84], ["F", "4i", 0.0529, 0, 0.8972], ["F", "4i", 0.1141, 0, 0.5207], ["F", "4i", 0.2573, 0, 0.3095], ["F", "4i", 0.353, 0, 0.8096]], "relaxed_in": "r²SCAN+U (U = 2.5 eV on Fe)", "starting_structure": "a calculated one from the Alexandria database"}, "values": {"band_gap_eV": 0.19, "gap_type": "direct", "valence_top_at": "near k = (0, 0.5, 0.5)", "conduction_bottom_at": "near k = (0, 0.5, 0.5)", "least_direct_gap_eV": 0.19, "band_gap_with_spin_orbit_eV": 0.19, "sizes_of_the_largest_moments_within_atomic_spheres_μB": {"Fe": 3.35}}, "ground_state": {"method": "r²SCAN+U", "program": "dft", "energy_above_hull_meV_per_atom": 281, "band_gap_eV": 0.18, "band_gap_with_spin_orbit_eV": 0.18, "magnetic_order": "antiferromagnetic"}, "notes_on_the_results": {"notes": ["The valence bands are as high at the zone-boundary point k = (0.5, 0.5, −0.5), to within 0.01 eV.", "The conduction bands are as low at the zone-boundary point k = (0.5, 0.5, −0.5), to within 0.01 eV.", "Spin–orbit coupling doesn't change the gap in r²SCAN+U on this structure, and so is taken not to change HSE06's.", "The coupling changes the ground state's gap by at most a third, and on average narrows its direct gaps by under a third of the least one, so the bands are taken not to be inverted by it.", "The remaining notes are on the crystal's structure and ground state.", "The crystal's relaxation moved far from the starting structure."]}, "run_times": {"this_property": ["HSE06 single point with band energies, 4 runs (12 atoms, 45 k-points, spin-polarised): from 51 s (bands at 3 k-points) to 71 s (bands at 14 k-points) on 16 vCPUs (AMD EPYC), summing to 3.9 min.", "PBEsol+U single point, 2 runs (12 atoms, 16 k-points, spin-polarised): 10 s each on 4 vCPUs (AMD EPYC).", "PBEsol+U search for the lowest filling of the orbitals (12 atoms, 16 k-points, spin-polarised, light settings): 20 s on 4 vCPUs (AMD EPYC).", "Together these used 65 vCPU-minutes."]}}